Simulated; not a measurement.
{"formula": "Pb2AuI7", "space_group": "P-1", "property": "band gap", "method": {"name": "HSE06, without phonons or spin–orbit coupling, but for the values that name the coupling", "program": "dft", "known_error": "In our tests on 150 semiconductors to which it gave 1 to 4 eV, HSE06 missed the measured gap by 0.3 eV on average, and was up to about 1 eV too narrow in ionic ones."}, "notes": ["The change that spin–orbit coupling makes to the gap is from HSE06 made self-consistent with it.", "In our tests on five halides of Tl or Pb, HSE06's gap with the coupling was 0.4 to 1.0 eV narrower than the measured one.", "Coordinates of k are in the reciprocal axes of the conventional cell."], "values": {"band_gap_eV": 1.42, "gap_type": "indirect", "valence_top_at": "Γ", "conduction_bottom_at": "zone-boundary point k = (0.5, 0.5, 0)", "least_direct_gap_eV": 1.52, "least_direct_gap_at": "zone-boundary point k = (0.5, 0, 0)", "band_gap_with_spin_orbit_eV": 1.3, "least_direct_gap_with_spin_orbit_eV": 1.44}, "structure": {"cell": {"a": 4.53, "b": 7.454, "c": 12.251, "alpha": 76.01, "beta": 84.22, "gamma": 73.19}, "sites": [["Pb", "2i", 0.3413, 0.2267, 0.6415], ["Au", "1a", 0, 0, 0], ["I", "1b", 0, 0, 0.5], ["I", "2i", 0.0197, 0.8997, 0.8045], ["I", "2i", 0.2367, 0.2904, 0.9049], ["I", "2i", 0.3007, 0.4634, 0.3629]], "relaxed_in": "r²SCAN+rVV10", "starting_structure": "a calculated one from the Open Quantum Materials Database"}, "ground_state": {"method": "r²SCAN+rVV10", "program": "dft", "energy_above_hull_meV_per_atom": 0, "band_gap_eV": 0.98, "band_gap_with_spin_orbit_eV": 0.87, "magnetic_order": "none"}, "run_times": {"this_property": ["HSE06 single point with band energies (10 atoms, 40 k-points, bands at 9 k-points): 42 s on 32 vCPUs (AMD EPYC).", "HSE06 single point with band energies (10 atoms, 16 k-points, bands at 1 k-point): 26 s on 16 vCPUs (AMD EPYC).", "HSE06+SOC single point with band energies (10 atoms, 16 k-points, bands at 1 k-point): 2.0 min on 32 vCPUs (AMD EPYC).", "Together these used 93 vCPU-minutes."]}}